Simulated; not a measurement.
{"formula": "AgI3O8", "space_group": "Pnc2", "property": "orbital make-up of the electronic states", "method": {"name": "r²SCAN, with Löwdin's projections of the states", "program": "our DFT code", "known_error": "In our tests on 61 crystals, our DFT code and VASP agreed within 0.05 eV on a centre and 1 point on a share nine times in ten, but another choice of orbitals often changes a share by 10 to 60% of itself, and typically moves a centre by 0.1 eV, or by 0.3 for an early metal's d and 0.7 for a metal's p."}, "notes": ["Our DFT code projects the states on free atoms' orbitals, made orthogonal by Löwdin's method, and our own script averages over energy, so counts and shares are approximate.", "A shell's centre is the mean energy of the middle 80% of its filled states, over all its element's atoms, and its marks are the means around their 10% and 90% points. Its count includes its share of the bonds, so a formally empty shell has one too.", "What a shell has below the lowest energy that is counted, as in the 2s bands of N, O and F, is left out, so its count can be short.", "Energies are from the valence-band top, and states are counted down to −12 eV. A shell may have gaps between its marks, so its centre is a mean and needn't be a level. Weight in a distant band can pull a mark far out, and the centre too.", "The shares of the highest filled and the lowest empty state are means over any states that are degenerate with them. Those within 0.3 eV can differ, since a flatter band nearby can outweigh that state.", "The rest of the states lies in shells that aren't named, such as most elements' outer s, or in no orbital, as between the atoms. Most metals' empty p shells aren't projected on, so their neighbours' counts and shares take in part of that weight.", "These states are calculated without spin–orbit coupling, which would split I 5p.", "The remaining notes are on the crystal's structure and ground state.", "r²SCAN puts Cu's and Ag's filled d levels too high, so such a compound's gap is typically 0.8 to 1.5 eV too narrow, and can close.", "With spin–orbit coupling a gap in r²SCAN is usually too narrow, so it needn't be nearer the real one than the gap without."], "caution": "The crystal's structure or ground state is in some doubt; see the notes after the results.", "values": {"filled_shells": {"Ag 4d": {"electrons_per_atom": 9.9, "centre_eV": -0.82, "lower_mark_eV": -2.5, "upper_mark_eV": -0.1}, "I 5p": {"electrons_per_atom": 2.2, "centre_eV": -5.83, "lower_mark_eV": -8.0, "upper_mark_eV": -2.6}, "O 2p": {"electrons_per_atom": 4.8, "centre_eV": -3.21, "lower_mark_eV": -6.5, "upper_mark_eV": -1.4}}, "shares_within_0.3_eV_of_the_valence_band_top_percent": {"Ag 4d": 67, "O 2p": 27, "I 5p": 2, "the rest": 3}, "shares_within_0.3_eV_of_the_conduction_band_bottom_percent": {"I 5p": 54, "O 2p": 29, "the rest": 17}, "shares_of_the_highest_filled_state_percent": {"Ag 4d": 64, "O 2p": 32, "I 5p": 2, "the rest": 2}, "shares_of_the_lowest_empty_state_percent": {"I 5p": 57, "O 2p": 27, "the rest": 16}}, "structure": {"cell": {"a": 8.19, "b": 8.168, "c": 11.74}, "sites": [["Ag", "2a", 0, 0, 0], ["Ag", "2b", 0.5, 0, 0.028], ["I", "2a", 0, 0, 0.5731], ["I", "2b", 0.5, 0, 0.4507], ["I", "4c", 0.2542, 0.2192, 0.8221], ["I", "4c", 0.2717, 0.7445, 0.705], ["O", "4c", 0.0526, 0.1655, 0.67], ["O", "4c", 0.079, 0.2454, 0.4124], ["O", "4c", 0.2348, 0.5689, 0.6152], ["O", "4c", 0.2336, 0.5903, 0.0877], ["O", "4c", 0.2755, 0.0031, 0.8461], ["O", "4c", 0.3331, 0.5445, 0.8531], ["O", "4c", 0.4188, 0.2387, 0.4379], ["O", "4c", 0.4876, 0.7382, 0.1822]], "relaxed_in": "r²SCAN", "starting_structure": "a measured one from the Crystallography Open Database"}, "ground_state": {"method": "r²SCAN", "program": "our DFT code", "energy_above_hull_meV_per_atom": 0, "magnetic_order": "none"}, "notes_on_the_results": {"notes": ["The remaining notes are on the crystal's structure and ground state.", "The ground state's band edges weren't searched for again with spin–orbit coupling, so its gap with that may be too wide."]}, "run_times": {"this_property": ["Our DFT code, r²SCAN single point with density of states (48 atoms, 3×3×3 k-mesh, 245-point k-mesh for the density of states): 4.7 min on 16 vCPUs (Intel Xeon)."]}}